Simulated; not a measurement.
{"formula": "RbNaPuF6", "space_group": "P-31c", "property": "relaxed structure and formation energy", "method": {"name": "r²SCAN", "program": "dft", "known_error": "On compounds of Pa to Cm in our tests, with or without rVV10, it missed over 50 measured formation enthalpies by 0.07 to 0.08 eV per atom and 147 volumes by 2.2% on average."}, "notes": ["A learned potential took the relaxation's first steps, and DFT finished it. No distortion of lower symmetry was looked for, except any that an order of spins or orbitals brings, so the crystal may be unstable against one.", "The values with spin–orbit coupling rest on a further run, with no atom moved and the spins started along c. All the others leave it out. With Pa to Cm we haven't tested the coupling's effect on the formation energy against measurement, and it can differ much between functionals and between programs.", "The hull is built from a list of measured and predicted phases of these elements, in the same method. Most of those were relaxed by a learned potential and then loosely by DFT, which in a few left the potential's cell as it was.", "In our tests the cohesive energies of Th to Cm missed by up to 1 eV per atom.", "The density takes Pu's mass number as 244.", "The formation energy is relative to bcc Rb, bcc Na, distorted δ-Pu (not its usual form, antiferromagnetic in r²SCAN, unlike the real metal) and F₂ molecules.", "Our list of phases has no other structure of this formula, so none was compared.", "A partly filled 5f shell has several states in r²SCAN, and a calculation can end in one that is up to 0.1 eV per atom above the lowest, with another gap and another ranking of the magnetic orders.", "The moments on plutonium are the spins alone, without the orbital moment, which opposes the spin and is usually as large or larger. The real moments on plutonium, and their order, may be quite different, or they may vanish.", "Plutonium has no stable isotope, so this crystal is radioactive.", "With spin–orbit coupling a gap in r²SCAN is usually too narrow, so it needn't be nearer the real one than the gap without.", "r²SCAN can choose the wrong magnetic order, or give one to a crystal that really has none."], "caution": "Some of these results are doubtful; see the notes after them.", "values": {"formation_energy_eV_per_atom": -3.49, "energy_above_hull_meV_per_atom": 73, "cohesive_energy_eV_per_atom": 4.64, "band_gap_eV": 1.5, "gap_is_direct": false, "least_direct_gap_eV": 1.51, "density_g_per_cm3": 4.25, "volume_Å3_per_atom": 20.26, "magnetic_order": "ferromagnetic", "kind_of_order_is_decided_in_this_method": false, "net_moment_μB_per_formula_unit": 4.0, "formation_energy_with_spin_orbit_eV_per_atom": -3.504, "band_gap_with_spin_orbit_eV": 1.28, "dimensions_of_bonding": 3, "is_polar": false, "nearest_neighbours_Å": {"Pu–F": 2.16, "Na–F": 2.31, "Rb–F": 2.83}, "neighbours": {"Rb": "6 F at 2.83 Å [RbF₆ octahedron, angles 87 to 93°]", "Na": "6 F at 2.31 Å [NaF₆ octahedron, angles 74 to 97°]", "Pu": "6 F at 2.16 Å [PuF₆ octahedron, angles 80 to 94°]", "F": "1 Pu at 2.16 Å, 1 Na at 2.31 Å and 1 Rb at 2.83 Å"}, "shortest_distances_of_other_pairs_Å": {"Na–Pu": 3.49}, "lowest_mixture_of_other_formulas": [{"formula": "Na2PuF6", "space_group": "P-3", "share_of_atoms": 0.5, "formation_energy_eV_per_atom": -3.555, "structure_is_by_analogy": true}, {"formula": "Rb2PuF6", "space_group": "Cmcm", "share_of_atoms": 0.5, "formation_energy_eV_per_atom": -3.571, "structure_is_by_analogy": true}], "energy_above_that_mixture_meV_per_atom": 73}, "structure": {"cell": {"a": 6.04, "c": 11.546}, "sites": [["Rb", "2b", 0, 0, 0], ["Na", "2c", "1/3", "2/3", 0.25], ["Pu", "2d", "2/3", "1/3", 0.25], ["F", "12i", 0.0177, 0.3799, 0.6498]], "relaxed_in": "r²SCAN", "before_relaxation": {"source": "a calculated one from the Alexandria database", "space_group": "P-31c", "cell": {"a": 6.104, "c": 11.682}, "sites": [["Rb", "2b", 0, 0, 0], ["Na", "2c", "1/3", "2/3", 0.25], ["Pu", "2d", "2/3", "1/3", 0.25], ["F", "12i", 0.0246, 0.3831, 0.6491]]}}, "notes_on_the_results": {"notes": ["Through its 6 F, Na shares edges with 3 Pu. Through its 6 F, Pu shares edges with 3 Na. That count leaves out Rb.", "The magnetic order is undecided, since the lowest states are too close to rank with confidence.", "A distortion to a lower symmetry strains the crystal by up to 1.8% and shifts atoms by up to 0.06 Å, which is averaged out in the structure that is given.", "The band gap is indirect, from Γ to a point near k = (0.21, 0.21, 0.08). Both edges of the gap belong to the majority spin. The least direct gap within one spin lies at Γ. r²SCAN puts the filled 5f levels of plutonium too high and the empty ones too low, so the real gap may be much wider than r²SCAN's, as it was by 1.5 to 2 eV in our tests of three dioxides. Here k is in the reciprocal axes of the conventional cell."]}, "run_times": {"relaxation_and_ground_state": ["The learned potential PET-OMat, first guess at the structure, which DFT may not use (18 atoms): 14 s on 4 vCPUs (AMD EPYC).", "r²SCAN single point, 3 runs (18 atoms, 32 k-points, spin-polarised): from 36 s (light settings) to 51 s on 4 vCPUs (Intel Xeon), summing to 2.2 min.", "r²SCAN single point, 12 runs (spin-polarised): from 15 s to 2.8 min (both of those: 36 atoms, 16 k-points, light settings) on 16 vCPUs, summing to 19 min.", "r²SCAN relaxation, 2 runs (spin-polarised): 81 s (18 atoms, 32 k-points, 6 steps) and 2.4 min (36 atoms, 16 k-points, 8 steps) on 16 vCPUs.", "r²SCAN single point with band energies, 3 runs (18 atoms, spin-polarised): from 38 s (16 k-points, bands at 17 k-points) to 99 s (120 k-points, bands at 69 k-points) on 16 vCPUs (Intel Xeon), summing to 3.6 min.", "r²SCAN+SOC single point with band energies, 2 runs (18 atoms, 16 k-points): 3.0 min (bands at 17 k-points) and 18 min (with a search for the band edges over many further k-points) on 16 vCPUs.", "Together these used 13 vCPU-hours."]}}